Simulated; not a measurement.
{"formula": "Rb3LiTi7O16", "space_group": "P1", "property": "relaxed structure and formation energy", "method": {"name": "r²SCAN", "program": "dft", "known_error": "On oxides and halides in our tests, it missed measured formation enthalpies by 0.07 eV per atom and volumes by 1% on average. Its competing phases and elements may have used any of our builds. Put on one zero, their energies agreed within 0.13 meV per atom in nine of ten, but about one magnetic run in fifty ended in another state."}, "notes": ["The hull is built from a list of measured and predicted phases of these elements, in the same method. Most of those were relaxed by a learned potential and then loosely by DFT, which in a few left the potential's cell as it was.", "In our tests the cohesive energies of 22 transition metals missed by 0.4 eV per atom on average, and a compound carries its elements' errors in proportion.", "A label such as Rb1 counts that element's sites, in the structure's order.", "The formation energy is relative to bcc Rb, bcc Li, ω-Ti (lower in r²SCAN than its usual form) and O₂ molecules.", "In a wide-gap oxide of Ti, V, Nb, Ta, Mo or W, the gap in r²SCAN is typically 0 to 15% below the measured edge of absorption, by our tests."], "caution": "Some of these results are doubtful; see the notes after them.", "structure": {"cell": {"a": 7.065, "b": 7.036, "c": 8.422, "alpha": 89.1, "beta": 105.08, "gamma": 114.69}, "sites": [["Rb", "1a", 0, 0, 0], ["Rb", "1a", 0.3878, 0.5891, -0.0026], ["Rb", "1a", 0.6892, 0.2909, -0.0153], ["Li", "1a", 0.3275, 0.3387, 0.356], ["Ti", "1a", 0.0497, 0.2497, 0.6087], ["Ti", "1a", 0.0835, 0.5793, 0.3507], ["Ti", "1a", 0.2969, 1.0026, 0.6117], ["Ti", "1a", 0.5433, 0.7419, 0.61], ["Ti", "1a", 0.5659, 0.0975, 0.3517], ["Ti", "1a", 0.7923, 0.4966, 0.6119], ["Ti", "1a", 0.8313, 0.8404, 0.3696], ["O", "1a", -0.0314, 0.3871, 0.7512], ["O", "1a", -0.1049, 0.6929, 0.2273], ["O", "1a", 0.0269, 0.7428, 0.5646], ["O", "1a", 0.0997, 0.0912, 0.4344], ["O", "1a", 0.1225, 0.4456, 0.204], ["O", "1a", 0.2385, 0.1588, 0.7546], ["O", "1a", 0.2655, 0.4995, 0.5541], ["O", "1a", 0.3506, 0.8474, 0.421], ["O", "1a", 0.4184, 0.1898, 0.2041], ["O", "1a", 0.4756, 0.8947, 0.7508], ["O", "1a", 0.533, 0.2321, 0.5544], ["O", "1a", 0.6121, 0.6066, 0.4348], ["O", "1a", 0.7076, 0.6276, 0.7556], ["O", "1a", 0.6649, 0.9507, 0.2279], ["O", "1a", 0.7805, 0.9895, 0.5641], ["O", "1a", 0.852, 0.3483, 0.4247]], "relaxed_in": "r²SCAN", "before_relaxation": {"source": "a guess, made by putting other elements into another crystal's structure, and relaxing or resizing it with learned potentials", "space_group": "P1", "cell": {"a": 7.044, "b": 7.073, "c": 8.359, "alpha": 97.39, "beta": 96.85, "gamma": 114.38}, "sites": [["Rb", "1a", 0, 0, 0], ["Rb", "1a", 0.3217, 0.6719, 0.0046], ["Rb", "1a", 0.644, 0.3455, 0.0064], ["Li", "1a", 0.4123, 0.2625, 0.3634], ["Ti", "1a", 0.106, 0.2051, 0.6176], ["Ti", "1a", 0.1718, 0.5051, 0.3639], ["Ti", "1a", 0.3523, 0.9571, 0.6178], ["Ti", "1a", 0.5988, 0.6988, 0.618], ["Ti", "1a", 0.6532, 0.022, 0.3641], ["Ti", "1a", 0.8443, 0.4507, 0.6179], ["Ti", "1a", 0.9163, 0.7682, 0.3787], ["O", "1a", 0.0019, 0.3558, 0.7558], ["O", "1a", 0.0123, 0.6175, 0.2391], ["O", "1a", 0.0893, 0.6918, 0.5734], ["O", "1a", 0.1734, 0.0272, 0.443], ["O", "1a", 0.2472, 0.3742, 0.2172], ["O", "1a", 0.2698, 0.124, 0.7606], ["O", "1a", 0.3287, 0.4485, 0.5655], ["O", "1a", 0.4297, 0.7812, 0.4339], ["O", "1a", 0.504, 0.0763, 0.2169], ["O", "1a", 0.5166, 0.8702, 0.7573], ["O", "1a", 0.5929, 0.1823, 0.5626], ["O", "1a", 0.6903, 0.5408, 0.4429], ["O", "1a", 0.7508, 0.6047, 0.7613], ["O", "1a", 0.752, 0.847, 0.2381], ["O", "1a", 0.8396, 0.9402, 0.5714], ["O", "1a", 0.9284, 0.2804, 0.429]]}}, "values": {"formation_energy_eV_per_atom": -3.1, "energy_above_hull_meV_per_atom": 0, "cohesive_energy_eV_per_atom": 6.14, "band_gap_eV": 3.38, "gap_is_direct": false, "least_direct_gap_eV": 3.39, "density_g_per_cm3": 3.88, "volume_Å3_per_atom": 13.53, "magnetic_order": "none", "dimensions_of_bonding": 3, "is_polar": true, "nearest_neighbours_Å": {"Ti–O": 1.71, "Li–O": 2.04, "Rb–O": 2.76}, "neighbours": {"Rb1": "10 O at 2.76 to 3.58 Å and 1 Li at 3.47 Å [2 more O at 4.17 to 4.20 Å]", "Rb2": "8 O at 2.76 to 3.37 Å [2 more O at 3.59 to 3.61 Å]", "Rb3": "8 O at 2.87 to 3.10 Å [distorted RbO₈ cube; 2 more O at 3.48 to 3.56 Å]", "Li": "6 O at 2.04 to 2.26 Å [LiO₆ octahedron, uneven bonds, angles 77 to 106°]", "Ti1, Ti3, Ti4, Ti6 and Ti7": "6 O at 1.85 to 2.16 Å [TiO₆ octahedron, uneven bonds, angles 78 to 105°]", "Ti2": "6 O (5 at 1.71 to 2.08 and 1 at 2.36 Å) [TiO₆ octahedron, uneven bonds, angles 75 to 106°]", "Ti5": "6 O (1 at 1.71, 4 at 1.91 to 2.08 and 1 at 2.36 Å) [TiO₆ octahedron, uneven bonds, angles 75 to 106°]", "O1 and O10": "2 Ti at 1.88 to 1.89 Å (106° apart) and 3 Rb (2 at 2.91 to 3.01 and 1 at 3.46 to 3.52 Å)", "O2, O6, O13 and O14": "2 Ti at 1.85 to 1.91 Å (103 to 110° apart) and 3 Rb at 2.84 to 3.37 Å", "O3 and O15": "4 Ti at 1.96 to 2.36 Å", "O4, O7, O11 and O12": "3 Ti at 1.92 to 2.08 Å and 1 Li at 2.05 to 2.26 Å", "O5 and O9": "1 Ti at 1.71 Å, 1 Li at 2.04 to 2.05 Å and 3 Rb (2 at 2.76 to 2.88 and 1 at 3.26 to 3.34 Å)", "O8 and O16": "4 Ti at 1.99 to 2.15 Å"}, "shortest_distances_of_other_pairs_Å": {"Li–Ti": 2.85, "Ti–Ti": 2.93, "Rb–Ti": 3.52, "Rb–Rb": 3.55}, "lowest_mixture_of_other_formulas": [{"formula": "Rb2Ti4O9", "space_group": "C2/m", "share_of_atoms": 0.694, "formation_energy_eV_per_atom": -3.107, "structure_is_from": "Alexandria"}, {"formula": "Rb2Ti6O13", "space_group": "C2/m", "share_of_atoms": 0.194, "formation_energy_eV_per_atom": -3.185, "structure_is_from": "the Materials Project"}, {"formula": "Li2TiO3", "space_group": "C2/c", "share_of_atoms": 0.111, "formation_energy_eV_per_atom": -2.871, "structure_is_from": "the Materials Project"}], "energy_above_that_mixture_meV_per_atom": -4}, "notes_on_the_results": {"notes": ["DFT reaches this structure both by itself and after a learned potential has taken the relaxation's first steps. No distortion of lower symmetry was looked for, except any that an order of spins or orbitals brings, so the crystal may be unstable against one.", "The crystal's relaxation moved far from the starting structure.", "Through its 6 O, Li shares edges with 6 Ti, and corners with 2 Ti. Through its 6 O, each Ti shares edges with 0 to 1 Li and 5 to 6 Ti, and corners with 0 to 2 Li and 0 to 2 Ti (Ti–O–Ti 145 to 159°). That count leaves out Rb.", "No moments survive from a start with parallel spins.", "The band gap is indirect, from the zone-boundary point k = (0, 0, 0.5) to a point near k = (0.24, 0.23, 0.34). The least direct gap lies at the zone-boundary point k = (0, 0, 0.5). Here k is in the reciprocal axes of the conventional cell."]}, "run_times": {"relaxation_and_ground_state": ["The learned potential PET-MAD, first guess at the structure, which DFT may not use (27 atoms): 11 s on 4 vCPUs (AMD EPYC).", "r²SCAN single point, 3 runs (27 atoms): from 29 s (36 k-points, spin-polarised) to 43 s (120 k-points) on 16 vCPUs (Intel Xeon), summing to 1.9 min.", "r²SCAN relaxation, 3 runs (27 atoms): from 16 s (18 k-points, 2 steps) to 35 s (18 k-points, 8 steps) on 16 vCPUs (Intel Xeon), summing to 77 s.", "r²SCAN single point with band energies, 3 runs (27 atoms, 36 k-points): from 17 s (bands at 22 k-points) to 52 s (bands at 130 k-points) on 16 vCPUs (Intel Xeon), summing to 95 s.", "Together these used 77 vCPU-minutes."]}}